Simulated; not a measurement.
{"material": "amorphous SiO₂/largely crystalline HfO₂ with an oxide layer of 75% Mo and 25% Ti", "family": "dipole layers between amorphous silica and largely crystalline hafnia", "design": {"dopant": "Mo", "codopant": "Ti", "share": 25}, "added_cations_1e14_per_cm2": {"Mo": 5.44, "Ti": 1.81}, "method": "Learned potentials made this structure. NEP89 quenched the two films, and PET-MAD relaxed them, and then, with every mass set to 25 u, melted the middle of the stack at 5000 K, held it at 3200 K for 4.5 ps, cooled it to 1400 K in 9 ps and then to 100 K, and relaxed it. r²SCAN at 500 eV (PAW, Γ point, dipole correction) then relaxed it for up to 12 steps, towards 0.12 eV/Å. Atoms tagged 0 stayed where the potentials put them, and those tagged 2 moved as one body. The undoped stacks' and crystalline oxides' values were calculated beforehand in the DFT code, with the same PAW files. A threshold shift is the vacuum step of a blank, which is the same stack with a layer of HfO₂, less this stack's.", "check_against_measurements": "This method missed its check: for six elements, differences between mean shifts were 0.32 V off, where 0.25 was allowed and predicting no change gives 0.44. That supports a large change's direction, and not its size. The other quantities are unchecked. No measured shift was compared for Mo. Measured with Ti alone, in other stacks: about +0.25 V for 1 nm of its oxide (Maeng et al., Applied Physics Letters 96, 082905, 2010).", "limits": "There is no silicon channel, gate metal or fixed charge, and the layer was put at the interface by hand. The potentials have no explicit long-range electrostatics. PET-MAD's energies favour large dipoles more than r²SCAN's do, so it probably exaggerates differences between layers. The slab's free faces can set its gap. The melt's height is fixed by an assumed volume for each oxide, which the added thickness mostly repeats.", "note": "This is one small glass. Its step scatters from glass to glass by 0.6 to 1.2 V, depending on the layer, so only the mean of many is a prediction. A state's shares are as the DFT code divides it among the atoms, and another division would give other shares.", "zero_of_the_shifts": "The blank only adds HfO₂ to HfO₂, which should shift nothing, yet its vacuum step lies 0.26 ± 0.05 V from that of the stack with no layer, for an unknown cause. So the zero of these shifts is unsure by about that much, and those from the blank were mostly more negative than the measured ones.", "threshold_shift_of_all_cells_V": {"mean": -0.298, "standard_error": 0.073, "cells": 119, "mean_from_the_stack_with_no_layer": -0.015}, "left_out_of_the_mean_because": "the gap was under 0.2 eV", "r2SCAN": {"vacuum_step_hafnia_less_silica_eV": -3.591, "slab_gap_eV": 0.035, "highest_filled_state_shares": {"O": 0.94, "Si": 0.05, "Hf": 0.0, "Mo": 0.01, "Ti": 0.0}, "lowest_empty_state_shares": {"O": 0.36, "Si": 0.01, "Hf": 0.01, "Mo": 0.53, "Ti": 0.1}, "threshold_shift_V": 2.222, "largest_force_left_eV_per_angstrom": 0.087, "dopants": {"Mo": {"effective_coordination_number": 4.03, "oxygen_bond_angstrom": 1.799, "share_of_its_oxygens_on_Si": 0.2, "share_of_its_oxygens_on_Hf": 0.36}, "Ti": {"effective_coordination_number": 4.74, "oxygen_bond_angstrom": 1.91, "share_of_its_oxygens_on_Si": 0.0, "share_of_its_oxygens_on_Hf": 0.56}}, "Si_O_Si_bridges": 45, "oxygens_on_one_Si": 6, "O_O_bonds": 0}, "structure_from_the_learned_potentials": {"cell_angstrom": [10.5, 10.5, 30.0], "elements": "O O Si O O O O Si Si O O Si O O O Si O O Si Si Si O O Si O O O Si O O Si Si O O O O O Si Si O O O Si Si O O Si O O Si O O O O O O O O O Si O Si Si O O O O Si Si O O Si Hf O O O Hf Hf O O O Hf O Hf O Hf Hf O O Hf Hf O O O O Hf O O O O Hf Hf O Hf Hf O O O O O O O O O Hf Hf Hf Hf O O O O O Hf O O Hf O O O O Hf O O O Hf Hf O O O Hf O O O O O O O O O O Mo O O Ti O O O O Mo Mo O O O Mo O O Mo O O Ti O O Mo", "tags": "100010111010110001101101111100110011101101010001000101011110010100001000112212121111212222222122211212122112112211121222122111111112122211221221111111111111111111111111111111", "positions_angstrom": [[6.527, 2.007, 17.545], [0.514, 7.755, 7.848], [7.578, 5.099, 5.886], [5.448, 2.96, 7.24], [0.036, 10.118, 10.711], [6.96, 9.418, 5.669], [10.291, 6.701, 12.463], [8.582, 3.135, 11.479], [2.602, 0.55, 9.29], [1.35, 4.02, 5.302], [1.18, 9.048, 12.833], [0.034, 3.964, 6.286], [1.257, 1.501, 9.379], [7.41, 10.065, 12.719], [3.249, 5.728, 5.532], [6.077, 6.374, 8.14], [7.47, 6.648, 5.312], [10.113, 6.083, 9.801], [10.277, 0.976, 9.856], [3.808, 7.034, 6.296], [5.682, 3.876, 10.954], [7.247, 3.557, 10.614], [5.039, 7.69, 5.467], [8.007, 9.418, 14.064], [1.673, 5.457, 11.344], [7.468, 9.202, 9.998], [5.697, 0.082, 10.711], [5.44, 6.76, 11.023], [6.71, 7.757, 7.573], [0.316, 5.029, 7.478], [6.125, 9.888, 9.201], [1.412, 9.431, 11.248], [4.504, 6.445, 7.67], [2.979, 3.756, 7.373], [5.43, 3.018, 12.406], [2.649, 10.417, 10.832], [9.408, 1.962, 10.772], [4.164, 3.02, 8.197], [0.039, 5.61, 11.311], [9.21, 8.468, 13.731], [4.05, 3.232, 5.049], [2.13, 6.098, 8.926], [5.555, 2.891, 5.634], [0.17, 7.918, 13.416], [9.461, 0.794, 8.48], [3.743, 1.508, 8.606], [9.966, 0.881, 6.95], [4.924, 8.918, 8.898], [0.534, 10.145, 6.638], [2.902, 4.169, 5.782], [2.411, 9.718, 8.377], [6.288, 6.365, 9.706], [6.595, 4.036, 5.122], [5.474, 5.301, 11.717], [0.008, 2.388, 6.674], [6.752, 8.579, 14.764], [6.048, 7.999, 11.866], [3.877, 7.0, 10.814], [1.555, 7.986, 10.567], [0.559, 6.25, 8.488], [9.084, 4.483, 5.72], [6.68, 9.453, 11.412], [1.488, 8.949, 7.292], [4.704, 3.672, 9.662], [8.576, 0.774, 6.14], [6.12, 1.372, 5.459], [6.996, 5.216, 7.421], [7.029, 0.372, 6.395], [2.401, 6.616, 10.426], [2.605, 8.134, 6.406], [6.599, 0.377, 8.019], [6.583, 7.89, 5.948], [1.345, 2.031, 19.546], [3.214, 8.989, 21.18], [6.381, 5.544, 24.943], [1.462, 0.296, 23.137], [3.95, 3.801, 20.748], [2.573, 9.043, 23.419], [5.672, 5.668, 17.742], [9.238, 3.794, 22.938], [5.339, 5.338, 20.887], [1.582, 5.832, 19.299], [8.012, 0.432, 19.232], [9.277, 3.791, 20.745], [3.938, 2.046, 24.907], [1.523, 9.221, 18.628], [10.486, 0.293, 24.524], [3.992, 0.297, 22.943], [9.187, 2.046, 24.898], [2.576, 2.046, 23.428], [7.822, 5.543, 23.415], [9.185, 5.549, 24.894], [6.382, 9.039, 24.943], [2.692, 2.041, 21.241], [1.129, 2.044, 24.951], [5.237, 0.29, 24.528], [3.989, 3.793, 22.944], [0.722, 7.742, 19.925], [0.275, 0.055, 19.538], [6.708, 3.792, 23.136], [4.232, 7.166, 20.941], [5.236, 7.291, 24.521], [8.188, 7.249, 19.125], [5.236, 3.792, 24.529], [7.824, 2.043, 23.421], [2.768, 5.604, 21.303], [1.949, 7.311, 17.617], [1.459, 3.794, 23.138], [5.98, 7.716, 20.217], [2.086, 1.364, 14.768], [9.236, 7.293, 22.932], [6.709, 0.292, 23.134], [0.022, 5.414, 20.592], [0.209, 3.862, 15.553], [6.571, 2.03, 19.63], [10.484, 3.794, 24.526], [6.937, 9.118, 19.062], [2.572, 5.546, 23.421], [1.128, 5.546, 24.945], [9.24, 0.298, 22.936], [8.093, 5.628, 21.269], [3.987, 7.291, 22.937], [6.381, 2.04, 24.947], [3.97, 0.391, 20.812], [7.97, 2.034, 21.261], [0.002, 2.124, 21.079], [9.276, 0.44, 20.801], [5.186, 2.118, 21.087], [2.324, 3.878, 19.422], [8.963, 6.92, 16.228], [7.633, 3.864, 19.495], [10.484, 7.293, 24.518], [8.409, 9.054, 21.131], [1.455, 7.294, 23.126], [3.939, 9.042, 24.893], [7.822, 9.043, 23.413], [6.757, 5.716, 19.503], [5.285, 8.344, 17.794], [6.706, 7.293, 23.126], [1.13, 9.041, 24.943], [9.407, 7.202, 20.762], [9.188, 9.044, 24.889], [3.937, 5.546, 24.899], [10.223, 3.294, 18.926], [8.042, 2.659, 12.947], [3.42, 4.945, 16.911], [5.508, 3.788, 15.355], [4.611, 10.328, 15.567], [5.025, 3.439, 18.992], [8.323, 4.384, 16.752], [1.255, 1.952, 17.397], [5.429, 8.899, 15.988], [9.637, 4.341, 11.671], [2.73, 0.404, 19.22], [4.048, 6.588, 17.347], [4.29, 7.533, 15.672], [3.92, 2.163, 16.843], [0.214, 5.556, 17.66], [6.976, 1.861, 15.03], [9.876, 3.769, 17.024], [2.493, 1.131, 16.375], [8.555, 10.416, 15.184], [9.187, 1.844, 16.918], [3.523, 6.629, 19.175], [7.677, 1.094, 16.428], [0.797, 7.422, 14.881], [2.289, 9.881, 16.828], [6.524, 3.45, 13.838], [6.947, 9.89, 17.073], [7.177, 4.98, 13.729], [4.823, 3.772, 17.117], [5.603, 10.492, 19.738], [10.366, 8.799, 17.392], [0.079, 7.224, 16.57]]}, "structure_after_r2SCAN": {"cell_angstrom": [10.5, 10.5, 30.0], "elements": "O O Si O O O O Si Si O O Si O O O Si O O Si Si Si O O Si O O O Si O O Si Si O O O O O Si Si O O O Si Si O O Si O O Si O O O O O O O O O Si O Si Si O O O O Si Si O O Si Hf O O O Hf Hf O O O Hf O Hf O Hf Hf O O Hf Hf O O O O Hf O O O O Hf Hf O Hf Hf O O O O O O O O O Hf Hf Hf Hf O O O O O Hf O O Hf O O O O Hf O O O Hf Hf O O O Hf O O O O O O O O O O Mo O O Ti O O O O Mo Mo O O O Mo O O Mo O O Ti O O Mo", "tags": "100010111010110001101101111100110011101101010001000101011110010100001000112212121111212222222122211212122112112211121222122111111112122211221221111111111111111111111111111111", "positions_angstrom": [[6.422, 1.974, 17.545], [0.514, 7.755, 7.848], [7.578, 5.099, 5.886], [5.448, 2.96, 7.24], [0.017, 10.119, 10.716], [6.96, 9.418, 5.669], [10.254, 6.703, 12.458], [8.581, 3.136, 11.482], [2.611, 0.539, 9.296], [1.35, 4.02, 5.302], [1.119, 9.053, 12.847], [0.034, 3.964, 6.286], [1.262, 1.492, 9.4], [7.447, 10.032, 12.728], [3.249, 5.728, 5.532], [6.077, 6.374, 8.14], [7.47, 6.648, 5.312], [10.112, 6.067, 9.804], [10.274, 0.977, 9.853], [3.808, 7.034, 6.296], [5.677, 3.909, 10.949], [7.244, 3.568, 10.639], [5.039, 7.69, 5.467], [7.941, 9.347, 14.085], [1.661, 5.464, 11.365], [7.476, 9.19, 9.988], [5.761, 0.127, 10.73], [5.43, 6.786, 11.012], [6.71, 7.757, 7.573], [0.316, 5.029, 7.478], [6.119, 9.887, 9.204], [1.388, 9.433, 11.254], [4.504, 6.445, 7.67], [2.979, 3.756, 7.373], [5.423, 3.038, 12.408], [2.635, 10.408, 10.846], [9.402, 1.962, 10.782], [4.164, 3.02, 8.197], [0.03, 5.605, 11.312], [9.179, 8.409, 13.838], [4.05, 3.232, 5.049], [2.124, 6.103, 8.946], [5.555, 2.891, 5.634], [0.132, 7.906, 13.421], [9.461, 0.794, 8.48], [3.743, 1.508, 8.606], [9.966, 0.881, 6.95], [4.899, 8.939, 8.961], [0.534, 10.145, 6.638], [2.902, 4.169, 5.782], [2.411, 9.718, 8.377], [6.276, 6.352, 9.709], [6.595, 4.036, 5.122], [5.467, 5.323, 11.72], [0.008, 2.388, 6.674], [6.652, 8.548, 14.756], [6.051, 8.014, 11.865], [3.861, 7.004, 10.846], [1.534, 7.982, 10.594], [0.559, 6.25, 8.488], [9.084, 4.483, 5.72], [6.702, 9.463, 11.397], [1.488, 8.949, 7.292], [4.7, 3.68, 9.669], [8.576, 0.774, 6.14], [6.12, 1.372, 5.459], [6.996, 5.216, 7.421], [7.029, 0.372, 6.395], [2.391, 6.621, 10.442], [2.605, 8.134, 6.406], [6.599, 0.377, 8.019], [6.583, 7.89, 5.948], [1.179, 2.007, 19.567], [3.051, 8.965, 21.208], [6.221, 5.518, 24.957], [1.302, 0.27, 23.151], [3.799, 3.769, 20.744], [2.413, 9.016, 23.433], [5.568, 5.592, 17.766], [9.078, 3.768, 22.952], [5.176, 5.31, 20.915], [1.437, 5.809, 19.304], [7.85, 0.386, 19.245], [9.116, 3.766, 20.748], [3.778, 2.019, 24.921], [1.341, 9.197, 18.606], [10.326, 0.266, 24.538], [3.832, 0.27, 22.957], [9.027, 2.019, 24.912], [2.416, 2.019, 23.442], [7.662, 5.517, 23.429], [9.025, 5.522, 24.908], [6.222, 9.012, 24.958], [2.524, 2.011, 21.26], [0.969, 2.018, 24.965], [5.077, 0.264, 24.542], [3.829, 3.766, 22.958], [0.561, 7.718, 19.939], [0.103, 0.042, 19.538], [6.548, 3.765, 23.15], [4.063, 7.138, 20.942], [5.076, 7.264, 24.535], [8.031, 7.225, 19.144], [5.076, 3.765, 24.543], [7.664, 2.016, 23.435], [2.605, 5.578, 21.325], [1.825, 7.296, 17.657], [1.299, 3.767, 23.152], [5.816, 7.686, 20.242], [1.951, 1.385, 14.787], [9.076, 7.266, 22.946], [6.549, 0.266, 23.148], [-0.149, 5.389, 20.582], [0.138, 3.812, 15.549], [6.4, 1.997, 19.628], [10.324, 3.767, 24.541], [6.751, 9.078, 19.047], [2.412, 5.519, 23.435], [0.968, 5.52, 24.959], [9.08, 0.271, 22.95], [7.939, 5.605, 21.292], [3.827, 7.265, 22.951], [6.221, 2.014, 24.961], [3.802, 0.362, 20.814], [7.798, 2.001, 21.273], [-0.169, 2.097, 21.098], [9.101, 0.408, 20.8], [5.021, 2.081, 21.108], [2.169, 3.849, 19.442], [8.896, 6.81, 16.185], [7.472, 3.838, 19.512], [10.324, 7.267, 24.533], [8.262, 9.026, 21.178], [1.295, 7.268, 23.141], [3.779, 9.015, 24.908], [7.662, 9.016, 23.427], [6.597, 5.692, 19.533], [5.175, 8.262, 17.801], [6.546, 7.266, 23.14], [0.97, 9.014, 24.958], [9.249, 7.18, 20.769], [9.028, 9.018, 24.903], [3.777, 5.52, 24.913], [10.066, 3.27, 18.947], [8.027, 2.676, 12.967], [3.337, 4.909, 16.883], [5.476, 3.76, 15.39], [4.438, 10.275, 15.59], [4.868, 3.378, 19.01], [8.261, 4.335, 16.722], [1.143, 1.993, 17.417], [5.318, 8.879, 15.981], [9.63, 4.339, 11.703], [2.569, 0.384, 19.231], [3.95, 6.556, 17.331], [4.182, 7.474, 15.691], [3.819, 2.123, 16.831], [0.136, 5.495, 17.639], [6.877, 1.804, 15.004], [9.794, 3.689, 17.009], [2.367, 1.137, 16.386], [8.446, 10.347, 15.243], [9.087, 1.803, 16.912], [3.394, 6.554, 19.185], [7.567, 1.053, 16.414], [0.768, 7.377, 14.887], [2.09, 9.894, 16.835], [6.513, 3.44, 13.832], [6.781, 9.872, 17.085], [7.129, 4.984, 13.764], [4.751, 3.746, 17.082], [5.433, 10.459, 19.744], [10.218, 8.722, 17.387], [-0.004, 7.156, 16.542]]}, "run_times": ["melt and quench of 2 cells with the learned potential PET-MAD, 64 runs (174 atoms): 2,381 to 6,620 s each on 4 vCPUs (AMD EPYC, Intel Xeon).", "r²SCAN relaxation, 127 runs (174 atoms): 99 to 1,526 s each on 16 vCPUs (AMD EPYC, Intel Xeon).", "HSE06 single point, 4 runs (174 atoms): 614 to 946 s each on 16 vCPUs (AMD EPYC, Intel Xeon)."]}